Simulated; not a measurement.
{"material": "amorphous SiO₂/largely crystalline HfO₂ with an oxide layer of 75% Nb and 25% Mg", "family": "dipole layers between amorphous silica and largely crystalline hafnia", "design": {"dopant": "Mg", "codopant": "Nb", "share": 75}, "added_cations_1e14_per_cm2": {"Mg": 1.81, "Nb": 5.44}, "method": "Learned potentials made this structure. NEP89 quenched the two films, and PET-MAD relaxed them, and then, with every mass set to 25 u, melted the middle of the stack at 5000 K, held it at 3200 K for 4.5 ps, cooled it to 1400 K in 9 ps and then to 100 K, and relaxed it. r²SCAN at 500 eV (PAW, Γ point, dipole correction) then relaxed it for up to 12 steps, towards 0.12 eV/Å. Atoms tagged 0 stayed where the potentials put them, and those tagged 2 moved as one body. The undoped stacks' and crystalline oxides' values were calculated beforehand in the DFT code, with the same PAW files. A threshold shift is the vacuum step of a blank, which is the same stack with a layer of HfO₂, less this stack's.", "check_against_measurements": "This method missed its check: for six elements, differences between mean shifts were 0.32 V off, where 0.25 was allowed and predicting no change gives 0.44. That supports a large change's direction, and not its size. The other quantities are unchecked. No measured shift was compared for Nb.", "limits": "There is no silicon channel, gate metal or fixed charge, and the layer was put at the interface by hand. The potentials have no explicit long-range electrostatics. PET-MAD's energies favour large dipoles more than r²SCAN's do, so it probably exaggerates differences between layers. The slab's free faces can set its gap. The melt's height is fixed by an assumed volume for each oxide, which the added thickness mostly repeats.", "note": "This is one small glass. Its step scatters from glass to glass by 0.6 to 1.2 V, depending on the layer, so only the mean of many is a prediction. A state's shares are as the DFT code divides it among the atoms, and another division would give other shares.", "zero_of_the_shifts": "The blank only adds HfO₂ to HfO₂, which should shift nothing, yet its vacuum step lies 0.26 ± 0.05 V from that of the stack with no layer, for an unknown cause. So the zero of these shifts is unsure by about that much, and those from the blank were mostly more negative than the measured ones. This layer's mean shift is negative from the blank and positive from the stack with no layer, so the calculation doesn't show which way it moves a threshold.", "threshold_shift_of_all_cells_V": {"mean": -0.23, "standard_error": 0.07, "cells": 128, "mean_from_the_stack_with_no_layer": 0.035}, "r2SCAN": {"vacuum_step_hafnia_less_silica_eV": -1.173, "slab_gap_eV": 2.909, "highest_filled_state_shares": {"O": 0.95, "Si": 0.0, "Hf": 0.04, "Nb": 0.01, "Mg": 0.0}, "lowest_empty_state_shares": {"O": 0.3, "Si": 0.01, "Hf": 0.03, "Nb": 0.66, "Mg": 0.0}, "threshold_shift_V": -0.371, "largest_force_left_eV_per_angstrom": 0.097, "dopants": {"Mg": {"effective_coordination_number": 3.79, "oxygen_bond_angstrom": 2.018, "share_of_its_oxygens_on_Si": 0.5, "share_of_its_oxygens_on_Hf": 0.38}, "Nb": {"effective_coordination_number": 4.76, "oxygen_bond_angstrom": 1.925, "share_of_its_oxygens_on_Si": 0.3, "share_of_its_oxygens_on_Hf": 0.63}}, "Si_O_Si_bridges": 42, "oxygens_on_one_Si": 12, "O_O_bonds": 0}, "structure_from_the_learned_potentials": {"cell_angstrom": [10.5, 10.5, 29.0], "elements": "O Si Si Si O O O Si O O O O O O O Si O O Si Si O O Si O O Si O O Si O Si O Si O Si O O O Si O O O O O Si Si O O O Si O O O O Si O O Si O O O O O Si O Si O Si Si Si O O O O O Hf O Hf O O Hf Hf Hf Hf Hf O O O Hf O O O O Hf O Hf O O O O O O O O O O O O O Hf O Hf Hf O Hf Hf O O O O Hf Hf O O O Hf O O Hf O Hf Hf Hf O O O Hf O O O O Hf O O O O O O O O Nb O Nb O Mg O O Nb Nb O Mg O O O Nb O Nb O O", "tags": "1110101001101010110001001000111010000111111011110110101010000101001110101111211111112121212222212212122212221221222111112111222111222211221221211111111111111111111111111", "positions_angstrom": [[1.526, 6.846, 12.801], [6.36, 9.369, 10.31], [1.595, 6.86, 11.17], [6.634, 8.382, 7.276], [6.745, 1.956, 12.864], [3.826, 2.789, 8.591], [7.136, 8.38, 11.341], [9.465, 2.589, 8.043], [0.504, 2.255, 7.58], [0.119, 7.597, 14.605], [0.566, 7.941, 10.56], [0.215, 10.23, 7.537], [4.835, 9.153, 10.842], [9.564, 5.928, 5.856], [6.728, 0.425, 10.634], [0.152, 10.073, 5.902], [10.15, 3.429, 11.512], [6.891, 3.112, 10.626], [8.408, 1.641, 5.607], [4.251, 2.934, 7.051], [5.741, 6.997, 7.278], [8.076, 8.148, 17.072], [5.97, 5.375, 7.198], [7.142, 5.053, 6.135], [6.826, 5.666, 11.203], [5.689, 0.572, 5.869], [8.088, 7.968, 6.732], [10.138, 7.206, 8.166], [9.87, 0.49, 10.132], [6.821, 0.069, 15.279], [6.199, 4.547, 10.219], [8.391, 1.663, 7.241], [3.77, 3.04, 10.196], [6.766, 9.087, 8.718], [2.854, 0.858, 5.914], [1.548, 0.157, 5.242], [4.211, 0.313, 5.199], [0.972, 0.642, 9.752], [9.818, 7.972, 9.544], [8.328, 2.033, 16.429], [4.597, 4.424, 10.485], [0.594, 10.04, 13.459], [2.247, 3.052, 10.691], [4.683, 4.481, 6.752], [7.834, 6.928, 11.294], [4.021, 8.198, 11.898], [8.952, 6.816, 12.465], [9.25, 1.864, 9.496], [3.076, 2.492, 5.989], [7.783, 5.161, 15.19], [1.231, 5.404, 10.604], [6.43, 4.784, 8.634], [8.637, 6.941, 9.925], [9.149, 4.119, 7.647], [9.157, 7.588, 13.888], [2.651, 0.53, 7.525], [4.801, 7.164, 12.862], [9.586, 7.378, 6.633], [9.504, 0.503, 5.208], [8.792, 3.213, 5.208], [6.974, 1.133, 5.018], [4.593, 1.904, 11.05], [6.045, 9.573, 6.363], [6.189, 1.793, 11.316], [5.433, 1.809, 6.905], [8.686, 4.574, 6.153], [9.335, 9.531, 9.616], [9.559, 10.482, 13.243], [1.106, 3.982, 11.399], [1.196, 0.878, 8.158], [8.227, 6.677, 14.82], [10.424, 8.464, 5.736], [8.275, 10.465, 20.006], [8.708, 9.141, 13.654], [8.562, 5.195, 19.984], [4.77, 6.477, 14.772], [10.126, 1.302, 22.167], [3.091, 3.922, 19.812], [1.367, 7.962, 20.401], [10.359, 7.859, 18.401], [4.933, 1.518, 18.651], [4.678, 6.594, 18.561], [10.245, 4.006, 19.909], [6.547, 9.258, 19.86], [6.626, 5.081, 23.555], [1.368, 10.293, 19.495], [4.878, 9.033, 23.92], [1.398, 2.749, 20.231], [4.878, 7.665, 22.449], [3.118, 9.096, 12.988], [3.122, 3.831, 21.97], [6.626, 6.549, 22.161], [10.13, 3.83, 21.972], [10.126, 5.08, 23.558], [3.124, 1.301, 22.164], [8.314, 1.485, 18.607], [4.873, 3.784, 23.92], [1.379, 9.03, 23.921], [4.796, 5.122, 20.006], [10.125, 6.549, 22.165], [4.702, 2.592, 20.346], [1.378, 3.783, 23.932], [1.375, 0.972, 23.982], [8.376, 0.976, 23.981], [2.818, 5.439, 18.374], [8.372, 6.228, 23.979], [6.633, 3.828, 21.972], [4.877, 0.974, 23.974], [5.617, 2.522, 15.702], [4.877, 2.415, 22.448], [6.634, 9.078, 21.966], [8.647, 6.513, 18.359], [1.375, 7.664, 22.447], [1.375, 6.226, 23.979], [8.377, 7.667, 22.447], [10.034, 9.345, 19.756], [6.251, 5.1, 14.726], [5.584, 8.187, 15.434], [6.63, 0.231, 18.022], [1.376, 5.324, 20.376], [10.126, 10.327, 23.552], [1.378, 0.446, 17.441], [2.942, 7.898, 18.446], [9.761, 3.008, 18.17], [3.128, 6.55, 22.165], [6.628, 10.33, 23.551], [10.128, 9.079, 21.965], [8.518, 2.647, 20.326], [6.699, 4.311, 19.892], [8.304, 7.928, 20.068], [1.375, 2.417, 22.456], [8.378, 2.419, 22.454], [3.125, 10.326, 23.551], [8.381, 3.784, 23.931], [2.708, 7.164, 15.012], [1.615, 4.251, 12.942], [3.125, 5.079, 23.556], [6.63, 1.301, 22.162], [5.635, 8.466, 18.122], [4.878, 6.226, 23.982], [8.38, 9.033, 23.922], [3.181, 9.383, 19.802], [3.125, 9.078, 21.964], [8.388, 4.984, 16.714], [0.771, 2.071, 16.322], [3.375, 4.756, 14.812], [9.912, 0.194, 18.063], [4.874, 7.915, 20.361], [3.699, 2.999, 18.012], [1.742, 9.713, 15.915], [1.403, 6.631, 18.97], [9.055, 1.3, 14.002], [1.732, 5.487, 14.325], [9.464, 0.533, 11.698], [4.362, 3.95, 16.39], [3.338, 0.293, 18.088], [10.477, 5.431, 18.302], [1.746, 8.757, 14.285], [6.623, 9.115, 16.61], [3.077, 7.386, 10.844], [8.795, 2.746, 12.589], [6.682, 6.002, 18.66], [4.788, 5.87, 16.737], [4.929, 10.496, 20.081], [7.069, 1.828, 14.892], [8.48, 3.778, 14.525], [9.849, 3.287, 16.291], [6.626, 2.806, 18.549], [0.453, 4.708, 15.471]]}, "structure_after_r2SCAN": {"cell_angstrom": [10.5, 10.5, 29.0], "elements": "O Si Si Si O O O Si O O O O O O O Si O O Si Si O O Si O O Si O O Si O Si O Si O Si O O O Si O O O O O Si Si O O O Si O O O O Si O O Si O O O O O Si O Si O Si Si Si O O O O O Hf O Hf O O Hf Hf Hf Hf Hf O O O Hf O O O O Hf O Hf O O O O O O O O O O O O O Hf O Hf Hf O Hf Hf O O O O Hf Hf O O O Hf O O Hf O Hf Hf Hf O O O Hf O O O O Hf O O O O O O O O Nb O Nb O Mg O O Nb Nb O Mg O O O Nb O Nb O O", "tags": "1110101001101010110001001000111010000111111011110110101010000101001110101111211111112121212222212212122212221221222111112111222111222211221221211111111111111111111111111", "positions_angstrom": [[1.574, 6.907, 12.744], [6.387, 9.43, 10.291], [1.636, 6.918, 11.117], [6.634, 8.382, 7.276], [6.804, 2.014, 12.82], [3.826, 2.789, 8.591], [7.158, 8.454, 11.337], [9.465, 2.589, 8.043], [0.504, 2.255, 7.58], [0.157, 7.686, 14.544], [0.559, 7.969, 10.54], [0.215, 10.23, 7.537], [4.86, 9.25, 10.81], [9.564, 5.928, 5.856], [6.776, 0.484, 10.594], [0.152, 10.073, 5.902], [10.172, 3.512, 11.412], [6.922, 3.176, 10.614], [8.408, 1.641, 5.607], [4.251, 2.934, 7.051], [5.741, 6.997, 7.278], [8.063, 8.306, 16.999], [5.97, 5.375, 7.198], [7.142, 5.053, 6.135], [6.82, 5.736, 11.191], [5.689, 0.572, 5.869], [8.088, 7.968, 6.732], [10.138, 7.206, 8.166], [9.87, 0.511, 10.124], [6.828, 0.184, 15.18], [6.207, 4.597, 10.222], [8.391, 1.663, 7.241], [3.796, 3.065, 10.188], [6.766, 9.087, 8.718], [2.854, 0.858, 5.914], [1.548, 0.157, 5.242], [4.211, 0.313, 5.199], [0.973, 0.647, 9.751], [9.813, 7.997, 9.528], [8.338, 2.159, 16.356], [4.607, 4.457, 10.485], [0.632, 10.104, 13.378], [2.277, 3.07, 10.685], [4.683, 4.481, 6.752], [7.834, 6.994, 11.284], [4.036, 8.289, 11.844], [8.965, 6.9, 12.443], [9.245, 1.877, 9.492], [3.076, 2.492, 5.989], [7.809, 5.273, 15.127], [1.326, 5.452, 10.544], [6.43, 4.784, 8.634], [8.623, 6.978, 9.908], [9.149, 4.119, 7.647], [9.186, 7.688, 13.856], [2.651, 0.53, 7.525], [4.828, 7.237, 12.773], [9.586, 7.378, 6.633], [9.504, 0.503, 5.208], [8.792, 3.213, 5.208], [6.974, 1.133, 5.018], [4.638, 1.94, 11.034], [6.045, 9.573, 6.363], [6.236, 1.844, 11.282], [5.433, 1.809, 6.905], [8.686, 4.574, 6.153], [9.327, 9.555, 9.612], [9.599, 10.571, 13.225], [1.142, 4.039, 11.341], [1.196, 0.878, 8.158], [8.243, 6.802, 14.796], [10.424, 8.464, 5.736], [8.243, 10.641, 19.926], [8.738, 9.242, 13.641], [8.551, 5.373, 19.898], [4.801, 6.587, 14.695], [10.093, 1.477, 22.07], [3.079, 4.076, 19.71], [1.343, 8.132, 20.308], [10.347, 8.022, 18.316], [4.92, 1.672, 18.558], [4.661, 6.739, 18.474], [10.226, 4.172, 19.817], [6.534, 9.417, 19.766], [6.593, 5.256, 23.458], [1.351, 10.443, 19.409], [4.844, 9.208, 23.822], [1.375, 2.918, 20.126], [4.844, 7.84, 22.352], [3.153, 9.18, 12.945], [3.088, 4.005, 21.872], [6.592, 6.724, 22.064], [10.096, 4.005, 21.875], [10.092, 5.254, 23.461], [3.091, 1.476, 22.067], [8.295, 1.643, 18.517], [4.84, 3.959, 23.823], [1.345, 9.204, 23.824], [4.785, 5.274, 19.914], [10.092, 6.724, 22.068], [4.674, 2.748, 20.248], [1.345, 3.958, 23.835], [1.342, 1.147, 23.885], [8.342, 1.151, 23.884], [2.8, 5.595, 18.294], [8.339, 6.402, 23.882], [6.6, 4.003, 21.875], [4.844, 1.149, 23.877], [5.638, 2.632, 15.622], [4.843, 2.59, 22.351], [6.6, 9.253, 21.869], [8.637, 6.663, 18.269], [1.342, 7.839, 22.349], [1.342, 6.401, 23.882], [8.343, 7.841, 22.35], [10.006, 9.51, 19.662], [6.28, 5.204, 14.662], [5.59, 8.311, 15.336], [6.622, 0.377, 17.922], [1.354, 5.499, 20.304], [10.093, 10.501, 23.455], [1.374, 0.568, 17.37], [2.921, 8.057, 18.362], [9.762, 3.149, 18.09], [3.094, 6.725, 22.068], [6.595, 10.505, 23.454], [10.095, 9.254, 21.868], [8.472, 2.836, 20.224], [6.695, 4.467, 19.793], [8.276, 8.097, 19.968], [1.342, 2.592, 22.358], [8.345, 2.594, 22.356], [3.092, 10.501, 23.454], [8.348, 3.959, 23.833], [2.743, 7.242, 14.948], [1.603, 4.312, 12.896], [3.092, 5.254, 23.459], [6.596, 1.476, 22.064], [5.598, 8.624, 18.026], [4.844, 6.401, 23.885], [8.346, 9.208, 23.825], [3.176, 9.54, 19.712], [3.092, 9.253, 21.867], [8.396, 5.093, 16.652], [0.787, 2.188, 16.261], [3.429, 4.84, 14.704], [9.897, 0.345, 17.984], [4.851, 8.081, 20.261], [3.691, 3.148, 17.912], [1.777, 9.826, 15.848], [1.386, 6.793, 18.897], [9.131, 1.406, 13.989], [1.779, 5.561, 14.258], [9.46, 0.6, 11.682], [4.402, 4.066, 16.302], [3.327, 0.441, 18.006], [10.473, 5.583, 18.212], [1.78, 8.848, 14.245], [6.605, 9.252, 16.527], [3.094, 7.495, 10.776], [8.863, 2.823, 12.547], [6.672, 6.148, 18.562], [4.785, 5.995, 16.655], [4.925, 10.658, 19.986], [7.092, 1.939, 14.83], [8.517, 3.907, 14.446], [9.872, 3.407, 16.215], [6.606, 2.967, 18.44], [0.477, 4.814, 15.411]]}, "run_times": ["melt and quench of 2 cells with the learned potential PET-MAD, 64 runs (169 atoms): 3,470 to 7,090 s each on 4 vCPUs (AMD EPYC, Intel Xeon).", "r²SCAN relaxation, 128 runs (169 atoms): 114 to 1,054 s each on 16 vCPUs (AMD EPYC, Intel Xeon).", "HSE06 single point, 4 runs (169 atoms): 475 to 845 s each on 16 vCPUs (AMD EPYC, Intel Xeon)."]}